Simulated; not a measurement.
{"formula": "Li2AgRhF8", "space_group": "Cmmm", "property": "relaxed structure and formation energy", "method": {"name": "r²SCAN", "program": "dft", "known_error": "On oxides and halides in our tests, it missed measured formation enthalpies by 0.07 eV per atom and volumes by 1% on average. Its competing phases and elements may have used any of our builds. Put on one zero, their energies agreed within 0.13 meV per atom in nine of ten, but about one magnetic run in fifty ended in another state."}, "notes": ["A learned potential took the relaxation's first steps, and DFT finished it. No distortion of lower symmetry was looked for, except any that an order of spins or orbitals brings, so the crystal may be unstable against one.", "The hull is built from a list of measured and predicted phases of these elements, in the same method. Most of those were relaxed by a learned potential and then loosely by DFT, which in a few left the potential's cell as it was.", "In our tests the cohesive energies of 22 transition metals missed by 0.4 eV per atom on average, and a compound carries its elements' errors in proportion.", "A label such as F1 counts that element's sites, in the structure's order.", "The formation energy is relative to bcc Li, fcc Ag, fcc Rh and F₂ molecules.", "Our list of phases has no other structure of this formula, so none was compared.", "Its gap is called direct or indirect in the zone of the magnetic cell, which is twice as large as the crystal's primitive cell and folds its bands.", "The calculation leaves out spin–orbit coupling, which is strong on Rh, and can change or remove the moments, and with them the order and any gap.", "r²SCAN can choose the wrong magnetic order, or give one to a crystal that really has none."], "caution": "Some of these results are doubtful; see the notes after them.", "structure": {"cell": {"a": 6.508, "b": 6.517, "c": 6.712}, "sites": [["Li", "4k", 0, 0, 0.2318], ["Ag", "2b", 0.5, 0, 0], ["Rh", "2c", 0.5, 0, 0.5], ["F", "4g", 0.1878, 0, 0], ["F", "4h", 0.2096, 0, 0.5], ["F", "8n", 0, 0.2999, 0.2886]], "relaxed_in": "r²SCAN", "before_relaxation": {"source": "a calculated one from the Alexandria database", "space_group": "Cmmm", "cell": {"a": 6.527, "b": 6.776, "c": 6.776}, "sites": [["Li", "4k", 0, 0, 0.2489], ["Ag", "2b", 0.5, 0, 0], ["Rh", "2c", 0.5, 0, 0.5], ["F", "4g", 0.1869, 0, 0], ["F", "4h", 0.2012, 0, 0.5], ["F", "8n", 0, 0.3054, 0.2867]]}}, "values": {"formation_energy_eV_per_atom": -2.12, "energy_above_hull_meV_per_atom": 31, "cohesive_energy_eV_per_atom": 3.66, "band_gap_eV": 0.3, "gap_is_direct": true, "least_direct_gap_eV": 0.3, "density_g_per_cm3": 4.39, "volume_Å3_per_atom": 11.86, "magnetic_order": "antiferromagnetic", "kind_of_order_is_decided_in_this_method": true, "net_moment_μB_per_formula_unit": 0.0, "dimensions_of_bonding": 3, "is_polar": false, "nearest_neighbours_Å": {"Rh–F": 1.89, "Li–F": 1.98, "Ag–F": 2.03}, "neighbours": {"Li": "6 F (2 at 1.98, 2 at 1.99 and 2 at 2.26 Å) [LiF₆ octahedron, uneven bonds, angles 74 to 105°]", "Ag": "6 F (2 at 2.03 and 4 at 2.34 Å, the nearest two 180° apart) [AgF₆ octahedron, uneven bonds, angles 68 to 112°]", "Rh": "6 F (2 at 1.89 and 4 at 1.93 Å) [RhF₆ octahedron, angles 85 to 95°]", "F1": "2 Li at 1.98 Å and 1 Ag at 2.03 Å", "F2": "1 Rh at 1.89 Å and 2 Li at 2.26 Å", "F3": "1 Rh at 1.93 Å, 1 Li at 1.99 Å and 1 Ag at 2.34 Å"}, "shortest_distances_of_other_pairs_Å": {"Li–Li": 3.11, "Ag–Rh": 3.36, "Li–Ag": 3.61, "Li–Rh": 3.72}, "lowest_mixture_of_other_formulas": [{"formula": "Li2RhF6", "space_group": "P4_2/mnm", "share_of_atoms": 0.75, "formation_energy_eV_per_atom": -2.425, "structure_is_from": "the Materials Project"}, {"formula": "AgF2", "space_group": "Pbca", "share_of_atoms": 0.25, "formation_energy_eV_per_atom": -1.328, "structure_is_from": "the Materials Project"}], "energy_above_that_mixture_meV_per_atom": 31}, "notes_on_the_results": {"notes": ["Through its 6 F, Li shares edges with 2 Li, and corners with 4 Ag and 4 Rh. Through its 6 F, Ag shares edges with 2 Rh, and corners with 8 Li. Through its 6 F, Rh shares edges with 2 Ag, and corners with 8 Li.", "In its magnetic order, a distortion shifts atoms by up to 0.01 Å, which is averaged out in the structure that is given.", "Without a U, the gap in r²SCAN of a compound with moments on an open d shell can be several times too narrow."]}, "run_times": {"relaxation_and_ground_state": ["The learned potential PET-MAD, first guess at the structure, which DFT may not use (12 atoms): 14 s on 4 vCPUs (Intel Xeon).", "r²SCAN single point (12 atoms, 72 k-points, spin-polarised): 2.2 min on 4 vCPUs (Intel Xeon).", "r²SCAN relaxation (12 atoms, 256 k-points, spin-polarised, 9 steps): 92 s on 16 vCPUs (Intel Xeon).", "r²SCAN single point, 6 runs (12 atoms, light settings): from 13 s (192 k-points) to 29 s (256 k-points, spin-polarised) on 4 vCPUs (Intel Xeon), summing to 2.1 min.", "r²SCAN single point, 9 runs (spin-polarised): from 8 s (24 atoms, 96 k-points, light settings) to 37 s (24 atoms, 320 k-points) on 16 vCPUs (Intel Xeon), summing to 2.6 min.", "r²SCAN relaxation (24 atoms, 72 k-points, spin-polarised, 5 steps): 19 s on 16 vCPUs (Intel Xeon).", "r²SCAN single point with band energies, 2 runs (24 atoms, 320 k-points, spin-polarised): 39 s (bands at 30 k-points) and 83 s (bands at 121 k-points) on 16 vCPUs.", "Together these used 2.0 vCPU-hours."]}}